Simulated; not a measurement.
{"formula": "BaCu2S2", "space_group": "P-3m1", "property": "band gap", "method": {"name": "HSE06, without phonons or spin–orbit coupling, but for the values that name the coupling", "program": "dft", "known_error": "In our tests on 80 compounds of Cu or Ag, HSE06 missed the measured gap by 0.35 eV on average, and was usually too narrow."}, "values": {"band_gap_eV": 1.85, "gap_type": "indirect", "valence_top_at": "Γ", "conduction_bottom_at": "L", "least_direct_gap_eV": 1.97, "least_direct_gap_at": "Γ", "band_gap_with_spin_orbit_eV": 1.83}, "measured": ["Measured on BaCu2S2 (α, Pnma): band gap 2.3 eV."], "structure": {"cell": {"a": 4.042, "c": 7.097}, "sites": [["Ba", "1a", 0, 0, 0], ["Cu", "2d", "1/3", "2/3", 0.3769], ["S", "2d", "1/3", "2/3", 0.7118]], "relaxed_in": "r²SCAN", "starting_structure": "a calculated one from the Open Quantum Materials Database"}, "ground_state": {"method": "r²SCAN", "program": "dft", "energy_above_hull_meV_per_atom": 93, "band_gap_eV": 1.15, "magnetic_order": "none"}, "notes_on_the_results": {"notes": ["The gap with spin–orbit coupling is HSE06's, less the 0.02 eV that the coupling takes from the gap in r²SCAN on this structure.", "The remaining notes are on the crystal's structure and ground state.", "The crystal lies 93 meV per atom above another structure of this formula, one from our own calculations in space group P2_1/c.", "Another structure of this formula, a measured one (COD 1521193) in space group Pnma, lies 83 meV per atom below the crystal."]}, "run_times": {"this_property": ["HSE06 single point with band energies (5 atoms, 196 k-points, bands at 2 k-points): 40 s on 16 vCPUs (Intel Xeon).", "r²SCAN+SOC single point with band energies (5 atoms, 144 k-points, with a search for the band edges over many further k-points): 6 s on 16 vCPUs (Intel Xeon).", "Together these used 12 vCPU-minutes.", "Of these, the runs added for a study of the band edges with spin–orbit coupling (methods run: r²SCAN+SOC) used 96 vCPU-seconds.", "A calculation may also rest on runs that weren't added for it."]}}